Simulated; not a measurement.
{"formula": "LiMnIn2Br5", "space_group": "Cmc2_1", "property": "magnetic ground state among collinear orders", "method": {"name": "r²SCAN+U+rVV10 (U = 1.7 eV on Mn)", "program": "dft", "known_error": "On oxides and halides with a U in our tests, it told rightly whether a magnet has a net moment or is an antiferromagnet in 158 of 184, missed measured ordered moments by 0.3 μB on average, and gave an order to 10 of 11 that really have none. Its competing phases and elements may have used any of our builds. Put on one zero, their energies agreed within 0.13 meV per atom in nine of ten, but about one magnetic run in fifty ended in another state."}, "notes": ["The moments are spins alone, and a site's is that within a sphere whose radius is about 0.4 of its atom's shortest bond.", "A label such as Br3 counts that element's sites, in the structure's order.", "In our tests on five chlorides and bromides, the gap in r²SCAN with a U was up to 1.5 eV too narrow."], "caution": "Some of these results are doubtful; see the notes after them.", "values": {"magnetic_order": "antiferromagnetic", "kind_of_order_is_decided_in_this_method": false, "net_moment_μB_per_formula_unit": 0.0, "site_moments_μB": {"Mn": [4.56, -4.56], "Br3": [0.03, -0.03], "Br4": [0.04, -0.04]}, "list_of_orders": [{"order": "spins opposed in none of the Mn–Mn pairs at 4.05 Å, all at 7.35 Å and all at 9.47 Å", "energy_meV_per_magnetic_atom": -0.6}, {"order": "the ground state's order (spins opposed in none of the Mn–Mn pairs at 4.05 Å, all at 7.35 Å and none at 9.47 Å)", "energy_meV_per_magnetic_atom": -0.5}, {"order": "spins opposed in none of the Mn–Mn pairs at 4.05 Å, half at 7.35 Å and all at 9.47 Å", "energy_meV_per_magnetic_atom": -0.4}, {"order": "spins opposed in none of the Mn–Mn pairs at 4.05 Å, none at 7.35 Å and all at 9.47 Å", "energy_meV_per_magnetic_atom": -0.3}, {"order": "parallel spins", "energy_meV_per_magnetic_atom": 0}, {"order": "spins opposed in all of the Mn–Mn pairs at 4.05 Å, half at 7.35 Å and half at 9.47 Å", "energy_meV_per_magnetic_atom": 0.8}]}, "structure": {"cell": {"a": 4.051, "b": 18.498, "c": 13.77}, "sites": [["Li", "4a", 0, 0.0567, 0], ["Mn", "4a", 0, 0.2927, 0.4226], ["In", "4a", 0, 0.3693, 0.1316], ["In", "4a", 0, 0.3953, 0.768], ["Br", "4a", 0, 0.0045, 0.6581], ["Br", "4a", 0, 0.1488, 0.4426], ["Br", "4a", 0, 0.1903, 0.0559], ["Br", "4a", 0, 0.2174, 0.7922], ["Br", "4a", 0, 0.4407, 0.396]], "relaxed_in": "r²SCAN+U+rVV10 (U = 1.7 eV on Mn)", "starting_structure": "a calculated one from the Alexandria database"}, "ground_state": {"method": "r²SCAN+U+rVV10", "program": "dft", "energy_above_hull_meV_per_atom": 30}, "notes_on_the_results": {"notes": ["By their coarse meshes of k-points, the list's energies can be several meV off.", "The magnetic order is undecided, since the lowest states are too close to rank with confidence. One of them has a net moment of 5.0 μB per formula unit, and the values are for another. Spins are parallel out to 4.05 Å, and opposed in all of the Mn–Mn pairs at 7.35 Å and in none at 8.10 Å. The spins form alternating (001) layers, 6.9 Å apart.", "This is the lowest state found from seven collinear starts. The list's distances and energies, per Mn, are from rougher runs with fewer k-points, on the structure relaxed from parallel spins. With the full k-points, and relaxed only where that promised a gain, this state lies 0.5 meV per Mn below parallel spins. Relaxing this order promised next to no gain, so its structure is the one to which the parallel start relaxed. The order that is lowest in the list has no final run to set against this one, so the pattern of the opposed spins is in doubt. The list leaves out further states, from −0.3 up."]}}